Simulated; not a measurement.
{"formula": "ThSi2", "space_group": "P6/mmm", "property": "orbital make-up of the electronic states", "method": {"name": "r²SCAN, with Löwdin's projections of the states", "program": "our DFT code", "known_error": "In our tests on 61 crystals, our DFT code and VASP agreed within 0.05 eV on a centre and 1 point on a share nine times in ten, but another choice of orbitals often changes a share by 10 to 60% of itself, and typically moves a centre by 0.1 eV, or by 0.3 for an early metal's d and 0.7 for a metal's p."}, "notes": ["Our DFT code projects the states on free atoms' orbitals, made orthogonal by Löwdin's method, and our own script averages over energy, so counts and shares are approximate.", "A shell's centre is the mean energy of the middle 80% of its filled states, over all its element's atoms, and its marks are the means around their 10% and 90% points. Its count includes its share of the bonds, so a formally empty shell has one too.", "Energies are from the Fermi level, and states are counted down to −12 eV, or −17 for Th 6d and Si 3p. A shell may have gaps between its marks, so its centre is a mean and needn't be a level. Weight in a distant band can pull a mark far out, and the centre too.", "Densities of states are of both spins, and are converged to about 5%, except beside narrow peaks and in dips. Those at the Fermi level are averaged over about 0.1 eV, so beside a steep edge they take in its tail.", "The rest of the states lies in shells that aren't named, such as most elements' outer s, or in no orbital, as between the atoms. Most metals' empty p shells aren't projected on, so their neighbours' counts and shares take in part of that weight.", "The d shell of Th is wide enough to take in part of the neighbours' states, so its weight in the filled states and at the Fermi level can be too high.", "The f shell of Th is empty in the free atom, so its count is mixed in from other states, and its weight in the filled states and at the Fermi level depends much on the projection.", "These states are calculated without spin–orbit coupling, which would split Th 5f and Th 6d."], "caution": "The crystal's structure or ground state is in some doubt; see the notes after the results.", "structure": {"cell": {"a": 4.113, "c": 4.182}, "sites": [["Th", "1a", 0, 0, 0], ["Si", "2d", "1/3", "2/3", 0.5]], "relaxed_in": "r²SCAN", "starting_structure": "a measured one from the Crystallography Open Database"}, "values": {"filled_shells": {"Th 6d": {"electrons_per_atom": 2.8, "centre_eV": -3.09, "lower_mark_eV": -8.8, "upper_mark_eV": -0.6}, "Th 5f": {"electrons_per_atom": 0.6, "centre_eV": -1.42, "lower_mark_eV": -5.5, "upper_mark_eV": -0.2}, "Si 3p": {"electrons_per_atom": 2.7, "centre_eV": -4.06, "lower_mark_eV": -8.3, "upper_mark_eV": -1.1}}, "states_at_the_fermi_level_per_eV_per_atom": 0.43, "mean_states_per_eV_per_atom_in_ranges_from_the_fermi_level": {"−1.5 to 0 eV": 0.48, "−0.3 to 0 eV": 0.38, "0 to 0.3 eV": 0.55, "0 to 1.5 eV": 0.69}, "shares_at_the_fermi_level_percent": {"Si 3p": 29, "Th 6d": 28, "Th 5f": 26, "the rest": 16}, "states_at_the_fermi_level_per_eV_per_atom_of_its_element": {"Th 6d": 0.37, "Th 5f": 0.33, "Si 3p": 0.19}}, "ground_state": {"method": "r²SCAN", "program": "our DFT code", "energy_above_hull_meV_per_atom": 0, "magnetic_order": "none"}, "notes_on_the_results": {"notes": ["Within 1.5 eV of the Fermi level the density of states, per eV and atom and averaged over about 0.1 eV, is highest (1.18) at the upper end of that range. Within 1.5 eV of the Fermi level it is lowest (0.23) at −1.20 eV.", "The remaining notes are on the crystal's structure and ground state.", "Only estimates put some other structures of this formula higher, so one may still be lower. They rest partly on a stored DFT result in VASP's r²SCAN, shifted by a fit to the scale of our DFT code's r²SCAN, and partly on a structure that a learned potential relaxed, and DFT didn't."]}, "run_times": {"this_property": ["Our DFT code, r²SCAN single point with density of states (3 atoms, 900 k-points, 5,184-point k-mesh for the density of states): 8 s on 4 vCPUs (AMD EPYC)."]}}